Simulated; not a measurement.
{"formula": "Gd3NbO7", "space_group": "Cmcm", "property": "band gap", "method": {"name": "HSE06, without phonons or spin–orbit coupling", "program": "dft", "known_error": "In our tests on 35 oxides of early transition metals to which it gave over 4 eV, HSE06's gap was always wider than the measured one, mostly an edge of absorption, by 1.0 eV on average."}, "notes": ["HSE06 with spin–orbit coupling isn't set up here for magnets.", "Coordinates of k are in the reciprocal axes of the conventional cell.", "The remaining notes are on the crystal's structure and ground state.", "r²SCAN can choose the wrong magnetic order, or give one to a crystal that really has none."], "caution": "The crystal's structure or ground state is in some doubt; see the notes after the results.", "structure": {"cell": {"a": 7.479, "b": 10.617, "c": 7.563}, "sites": [["Gd", "4a", 0, 0, 0], ["Gd", "8g", 0.2325, 0.2678, 0.25], ["Nb", "4b", 0, 0.5, 0], ["O", "4c", 0, 0.1365, 0.25], ["O", "4c", 0, 0.4361, 0.25], ["O", "4c", 0, 0.871, 0.25], ["O", "16h", 0.1952, 0.3765, 0.5315]], "relaxed_in": "r²SCAN", "starting_structure": "a calculated one from the Materials Project"}, "values": {"band_gap_eV": 4.31, "gap_type": "indirect", "valence_top_at": "zone-boundary point k = (0, 1, 0)", "conduction_bottom_at": "Γ", "least_direct_gap_eV": 4.55, "least_direct_gap_at": "Γ", "band_gap_with_spin_orbit_eV": null}, "ground_state": {"method": "r²SCAN", "program": "dft", "energy_above_hull_meV_per_atom": 0, "band_gap_eV": 3.22, "magnetic_order": "antiferromagnetic", "kind_of_order_is_decided_in_this_method": false}, "notes_on_the_results": {"notes": ["The remaining notes are on the crystal's structure and ground state.", "The magnetic order is undecided, since the lowest states are too close to rank with confidence.", "The gap depends on the order: in r²SCAN and on the same k-points, another state, with a net moment of 7.0 μB per formula unit, has a gap that is 0.19 eV narrower."]}, "run_times": {"this_property": ["HSE06 single point with band energies (22 atoms, 3×3×3 k-mesh, bands at 3 k-points, spin-polarised): 9.0 min on 16 vCPUs (AMD EPYC)."]}}